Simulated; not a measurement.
{"property": "XPS core-level shifts at a defect", "host": "β-Si₃N₄", "formula": "Si3N4", "space_group": "P6_3/m", "defect": "C on a site of Si next to Ti on a site of Si", "symbol": "C_Si–Ti_Si(0)", "charge": 0, "series": ["Core-level shifts of Ti in β-Si₃N₄", "Core-level shifts of C in β-Si₃N₄", "Core-level shifts of the host's atoms around a guest on a site of Si next to Ti on a site of Si in β-Si₃N₄"], "method": "Every value is calculated by DFT, and not measured, in the plane-wave PAW program VASP 6.6.1. The cell has 168 sites, on a lattice from r²SCAN in our DFT code, with one mean-value k-point, a cutoff of 410 eV and the PAW files C, N, Si_GW and Ti_sv. The start is the lowest state of this charge in an earlier search of many sites, shapes and spins, in r²SCAN and HSE06. Its relaxation is in the meta-GGA r²SCAN, as a closed shell. That state's bonds, charges and core levels are used to choose at most three atoms, within 5.5 Å of the defect. On that structure, r²SCAN, the screened hybrid HSE06 and the GGA PBEsol give each one's binding energy as the difference of two total energies (ΔSCF), without and with a whole core hole. Its electron leaves the cell, the valence electrons relax, and the atoms and the other core electrons are held. The hole has no spin, and there is no spin–orbit coupling. Such an energy holds a constant of the PAW file, so only its shift is given, from a reference in the same supercell. Our own code aligns each cell with the perfect one by its far atoms' core levels, and takes out the potential of a charged defect's images, as Kumagai and Oba's point charges (Phys. Rev. B 89, 195205) in the crystal's calculated static permittivity. Bader charges are from critic2, with the smooth valence density summed in the whole density's basins, so they can differ from all-electron ones. The warm-ups start from neutral atoms' density, which in a charged cell draws a harmless warning from VASP's mixer (BRMIX).", "definitions": "A positive shift is to a higher binding energy. It's that between two peaks of one sample, with one Fermi level, in the limit of few defects. A defect that moves the Fermi level also moves all the peaks together, which isn't counted. A charged defect's own potential is counted, with no screening by free carriers or by a nearby defect of the other sign. The initial-state part is from the Kohn–Sham core level in the ground state, and the screening part is the rest, which is negative where the electrons screen the hole better than at the reference. The final state is the one that an SCF with a closed shell reached, and there are no satellites, widths or intensities. Few atoms lie beside a dilute defect, so a shift doesn't show that its peak could be seen. A small v is a vacancy.", "lab_check": "This method missed its lab check, whose mark was a mean miss of 25%. On 36 shifts of a host's atom with one or two known bonds changed, r²SCAN's mean miss was 0.63 eV, or 56% of the measured shifts' mean size (59% in HSE06 and 52% in PBEsol). Of the 34 that were measured at 0.3 eV or more, it gave 33 the right sign and 1 almost no shift, but it gave the smaller shift of Si–H in silicon the wrong sign. All are lines of O, C, Si, Ge or As, so no metal's line was checked, and none was measured at a lone defect in a bulk crystal. They are of the same bond at a surface, at an interface or in a film, where its strain, screening and charge differ. Our shift was too large in 13 of the 14 where our defect was charged (mostly O–H), and too small in 15 of the 22 where it was neutral. On 6 shifts between two forms of a guest, mostly in heavily doped or implanted samples, r²SCAN's mean miss was 2.55 eV (89%), with every sign right. Most of that miss is from two shifts in SiO₂ between forms of opposite charge, which it made about 2.5 times too large.", "known_error": "In our tests in r²SCAN, a cell about twice as large moved 35 shifts at 16 charged defects by a mean 0.02 eV (1.5% of their mean size) and at most 0.08, and 12 shifts at 6 neutral ones by a mean 0.04 eV (6%) and at most 0.15, at a deep defect in silicon. A cutoff of 600 eV with harder PAW files for the light elements moved 20 shifts by a mean 0.01 eV (0.7%). Like atoms' core levels in the perfect cells differ by up to 0.04 eV, and mostly by under 0.01, so a shift of under 0.1 eV means little. Searching 61 defects again, with three times the random moves, found a lower state at 7 of their 183 stable charges (4%).", "lines": [{"line": "Ti 2p", "atom": "Ti1", "which": "the defect's own Ti", "neighbours_in_r²SCAN": "4 N at 1.88 to 1.92 Å", "Bader_charge_in_r²SCAN_e": 2.04, "against": "the line of Ti_Si(0) in the same crystal", "shift_eV": {"r²SCAN": -0.01, "HSE06": 0.0, "PBEsol": -0.02}, "agreement_between_methods": "The three methods agree that it's within 0.1 eV of zero. They span 0.02 eV.", "parts_in_r²SCAN_eV": {"initial_state": 0.07, "screening": -0.08}, "alignment_and_images_included_in_r²SCAN_eV": -0.08, "reference_sites_in_r²SCAN": [{"neighbours": "4 N at 1.88 Å", "Bader_charge_e": 2.04}]}, {"line": "C 1s", "atom": "C2", "which": "the defect's own C", "neighbours_in_r²SCAN": "4 N at 1.47 to 1.55 Å", "Bader_charge_in_r²SCAN_e": 1.25, "against": "the line of C_Si(0) in the same crystal", "shift_eV": {"r²SCAN": -0.15, "HSE06": -0.15, "PBEsol": -0.15}, "agreement_between_methods": "The three methods agree on the sign. They span 0.00 eV, or 0% of their mean size.", "parts_in_r²SCAN_eV": {"initial_state": -0.17, "screening": 0.02}, "alignment_and_images_included_in_r²SCAN_eV": 0.03, "reference_sites_in_r²SCAN": [{"neighbours": "4 N at 1.52 to 1.54 Å", "Bader_charge_e": 1.2}]}, {"line": "N 1s", "atom": "N3", "which": "the N whose bonds the defect changes most, or one of several such, which is on or near a site of its own, 1.5 Å from the nearest part of the defect", "neighbours_in_r²SCAN": "1 C at 1.47 Å, 1 Si at 1.75 Å and 1 Ti at 1.92 Å", "Bader_charge_in_r²SCAN_e": -1.6, "against": "the line of N on the same kind of site in the perfect crystal", "shift_eV": {"r²SCAN": -0.07, "HSE06": -0.04, "PBEsol": -0.05}, "shift_from_the_mean_line_of_all_its_sites_eV": {"r²SCAN": -0.37, "HSE06": -0.34, "PBEsol": -0.34}, "agreement_between_methods": "The three methods agree that it's within 0.1 eV of zero. They span 0.03 eV.", "parts_in_r²SCAN_eV": {"initial_state": 0.42, "screening": -0.49}, "alignment_and_images_included_in_r²SCAN_eV": -0.05, "reference_sites_in_r²SCAN": [{"share": 0.75, "neighbours": "3 Si at 1.73 to 1.74 Å", "Bader_charge_e": -2.31, "shift_from_the_mean_eV": 0.1}, {"is_this_atom's": true, "share": 0.25, "neighbours": "3 Si at 1.73 Å", "Bader_charge_e": -2.31, "shift_from_the_mean_eV": -0.3}]}], "structure_in_r²SCAN": {"shape": "One Ti lies on a 4-fold site of Si, with 4 N at 1.88 to 1.92 Å. One C lies on a 4-fold site of Si, with 4 N at 1.47 to 1.55 Å. Those two atoms are 3.04 Å apart.", "largest_force_eV_per_Å": 0.03, "triplet_above_the_closed_shell_at_this_structure_and_k_point_eV": 3.31, "nearest_and_most_shifted_atoms": {"columns": "atom, x, y and z (Å from the defect's middle), Bader charge (e), and initial-state shift (eV; C 1s, N 1s, Si 2p and Ti 2p) from its own site in the perfect crystal, or for one of the defect's own atoms from its reference", "rows": ["Ti1 1.508 -0.204 0.001 +2.04 +0.07", "C2 -1.508 0.204 0.000 +1.25 -0.17", "N3 -0.345 -0.696 -0.003 -1.60 +0.42", "N4 -2.757 -0.668 0.001 -1.86 +0.59", "N5 -1.486 1.077 -1.279 -1.83 +0.64", "N6 -1.486 1.077 1.279 -1.83 +0.64", "N7 1.405 1.669 -0.001 -2.04 -0.19", "N8 2.450 -0.615 -1.588 -2.07 -0.39", "N9 2.452 -0.615 1.589 -2.07 -0.40", "Si10 -1.398 0.214 -2.821 +3.07 +0.09", "Si11 -1.399 0.214 2.822 +3.07 +0.10", "N12 1.318 -3.042 -0.009 -2.29 +0.54", "Si13 -0.355 -2.443 -0.008 +3.07 +0.20", "Si14 -3.596 -1.239 -1.435 +3.08 +0.05", "Si15 -3.595 -1.239 1.438 +3.08 +0.05", "Si16 1.580 -0.124 2.964 +3.09 -0.17"]}, "references": {"C_Si(0)": "One C lies on a 4-fold site of Si, with 4 N at 1.52 to 1.54 Å.", "Ti_Si(0)": "One Ti lies on a 4-fold site of Si, with 4 N at 1.88 Å."}, "primitive_cell_Å": ["0.0000 0.0000 -2.9061", "3.8027 -6.5865 0.0000", "-7.6055 0.0000 0.0000"], "supercell_matrix": [[0, 2, 1], [0, 1, -1], [-4, -1, 0]], "nearest_image_Å": 13.2}, "run_times": ["r²SCAN relaxation in VASP, with core levels and a triplet's single point, 2 runs (168 atoms): 665 to 751 s each on 16 vCPUs (AMD EPYC).", "r²SCAN relaxation of the perfect cell in VASP, with core levels and Bader charges (168 atoms): 447 s on 16 vCPUs (AMD EPYC).", "r²SCAN relaxation in VASP, with core levels, a triplet's single point and Bader charges (168 atoms): 821 s on 16 vCPUs (AMD EPYC).", "r²SCAN single point in VASP, and its Bader charges in critic2, 4 runs (168 atoms): 176 to 344 s each on 16 vCPUs (AMD EPYC, Intel Xeon).", "r²SCAN single points without a core hole and with each, in VASP, from a semilocal warm-up, 4 runs (168 atoms): 730 to 1,180 s each on 16 vCPUs (AMD EPYC).", "HSE06 single point without a core hole, in VASP, from a semilocal warm-up, 4 runs (168 atoms): 588 to 847 s each on 16 vCPUs (AMD EPYC, Intel Xeon).", "HSE06 single point with a core hole, in VASP, from a semilocal warm-up, 7 runs (168 atoms): 758 to 9,042 s each on 16 vCPUs (AMD EPYC, Intel Xeon).", "PBEsol single points without a core hole and with each, in VASP, from a semilocal warm-up, 4 runs (168 atoms): 242 to 802 s each on 16 vCPUs (AMD EPYC, Intel Xeon).", "PBEsol single point without a core hole, in VASP, from a semilocal warm-up (168 atoms): 168 s on 16 vCPUs (AMD EPYC)."]}